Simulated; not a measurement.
{"formula": "Mg2Pd8Zn", "space_group": "P4/mmm", "property": "Bader charges", "method": {"name": "r²SCAN, with Bader's analysis of the density", "program": "our DFT code", "known_error": "In our tests on over 100 crystals, our DFT code's and VASP's mean charges of an element differed by 0.01 e in the median, and by about 0.3 e at most, in perchlorates, where our DFT code's match a calculation with all the electrons."}, "notes": ["Sites are numbered by element in the order of the structure's list, and are given only where an element's atoms differ by 0.05 e or more.", "A Bader charge is not an oxidation state: in a salt it's usually smaller, and in an alloy it also counts how the atoms share the space.", "Our own script averages the atoms' charges, and gives any maximum of the density on a bond between two like atoms of a non-metal or metalloid to those atoms.", "Electrons between the atoms, as in an electride, count as an atom's unless the density has a maximum there."], "values": {"mean_charges_e": {"Mg": 1.62, "Pd": -0.46, "Zn": 0.48}, "charges_of_unlike_sites_e": {"Pd1": -0.57, "Pd2": -0.5, "Pd3": -0.4}, "mean_basin_volumes_Å3": {"Mg": 5.4, "Pd": 18.6, "Zn": 11.1}}, "structure": {"cell": {"a": 3.98, "c": 10.78}, "sites": [["Mg", "2g", 0, 0, 0.3242], ["Pd", "2e", 0, 0.5, 0.5], ["Pd", "2h", 0.5, 0.5, 0.3202], ["Pd", "4i", 0, 0.5, 0.1416], ["Zn", "1a", 0, 0, 0]], "relaxed_in": "r²SCAN", "starting_structure": "a calculated one from the Alexandria database"}, "ground_state": {"method": "r²SCAN", "program": "our DFT code", "energy_above_hull_meV_per_atom": 92, "magnetic_order": "none"}, "run_times": {"this_property": ["Our DFT code, r²SCAN single point with Bader charges (11 atoms, 486 k-points): 64 s on 4 vCPUs (Intel Xeon)."]}}